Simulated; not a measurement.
{"formula": "PdCu3", "space_group": "Pm-3m", "property": "relaxed structure and ground state", "method": {"name": "LDA", "program": "dft", "in_general": "The crystal is relaxed with density functional theory in a plane-wave PAW code, using LDA, the local density approximation, with spin. DFT starts from a learned potential's guess (PET-MAD or PET-OMat) where that lies near the starting structure, and from the starting structure too where the guess goes far. A few collinear magnetic orders are tried wherever a moment survives, and the relaxation keeps the starting symmetry unless such an order lowers it. All this is at 0 K, for perfectly ordered crystals, without zero-point energy, spin–orbit coupling, a Hubbard U or long-range dispersion forces.", "caveats": ["Its PAW files were made for PBE, and in tests two programs' LDA formation energies typically differed by 0.01 eV per atom, and by 0.02 in oxides."]}, "structure": {"cell": {"a": 3.612}, "sites": [["Pd", "1a", 0, 0, 0], ["Cu", "3c", 0, 0.5, 0.5]], "relaxed_in": "LDA", "starting_structure": "a measured one from the Crystallography Open Database", "before_relaxation": {"space_group": "Pm-3m", "cell": {"a": 3.69}, "sites": [["Pd", "1a", 0, 0, 0], ["Cu", "3c", 0, 0.5, 0.5]]}}, "values": {"volume_Å3_per_atom": 11.78, "density_g_per_cm3": 10.47, "formation_energy_eV_per_atom": -0.093, "band_gap_eV": 0.0, "magnetic_order": "none"}, "measured": ["Measured at an unlisted temperature: a = 3.690 Å (Wyckoff, The Structure of Crystals, second edition, 1931; COD 5910109). Cells that old were often given in kX units, and so may be 0.2% too short. The relaxed volume is 6.2% smaller."], "notes_on_the_results": {"notes": ["Relaxed PdCu₃: space group Pm-3m, 4 atoms in the primitive cell, 11.78 Å³ per atom, 10.47 g/cm³", "Neighbours: Pd has 12 Cu at 2.55 Å [cuboctahedron]. Cu has 4 Pd at 2.55 Å and 8 Cu at 2.55 Å [cuboctahedron]. The shortest Pd–Pd distance is 3.61 Å.", "Formation energy: −0.093 eV per atom, from fcc Pd (space group Fm-3m) and fcc Cu (space group Fm-3m).", "Magnetism: no moments. No lower state came from starting with parallel spins.", "Band gap (LDA): none, so it is a metal. The density of states at the Fermi level, averaged over about 0.1 eV, is 0.39 per eV per atom."]}, "run_times": {"this_calculation": ["LDA single point, 4 runs (4 atoms): from 3 s (256 k-points, spin-polarised) to 4 s (686 k-points, light settings) on 4 vCPUs (AMD EPYC), summing to 14 s.", "LDA relaxation, 2 runs (4 atoms, 5 steps): 4 s (864 k-points) and 9 s (4,394 k-points) on 4 vCPUs (AMD EPYC).", "LDA single point with band energies (4 atoms, 11×11×11 k-mesh, bands at 176 k-points): 4 s on 4 vCPUs (AMD EPYC).", "Together these used 2.1 vCPU-minutes."]}}